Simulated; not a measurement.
{"formula": "ZnIn2Te4", "space_group": "I-4", "property": "the band gap as a Kohn–Sham gap plus an explicit derivative discontinuity", "method": {"name": "the GLLB-SC potential, starting from the crystal as relaxed in r²SCAN+rVV10", "program": "GPAW 26.7.0", "run_in": "GLLB-SC", "in_general": "Kuisma and colleagues' potential (2010) models exact exchange, and jumps when an electron is added. It runs self-consistently on the ground state's structure, in any antiferromagnetic order, without spin–orbit coupling. Against measured gaps (Tran and Blaha's list, 2017), at measured cells, ours err by 0.35 eV without bias for 29 common s–p semiconductors. They average 0.8 eV too high for 19 wide-gap insulators, and 0.9 too low for four copper(I) compounds. GPAW gives the levels and the discontinuity, and our own scripts find the band edges. Any check in JDFTx uses pseudopotentials from an atomic solver of our own, since it can't read GPAW's files."}, "values": {"band_gap_in_GLLB-SC_in_eV": 1.67, "excess_of_the_least_direct_gap_over_the_band_gap_in_GLLB-SC_in_eV": 0}, "structure": {"cell": {"a": 6.157, "c": 12.335}, "sites": [["Zn", "2a", 0, 0, 0], ["In", "2b", 0, 0, 0.5], ["In", "2c", 0, 0.5, 0.25], ["Te", "8g", 0.2134, 0.2648, 0.8676]], "relaxed_in": "r²SCAN+rVV10", "starting_structure": "a calculated one from the Materials Project"}, "notes_on_the_results": {"notes": ["Band gap in GLLB-SC, by GPAW, on the structure that r²SCAN+rVV10 gave: 1.67 eV, direct, at Γ.", "The Kohn–Sham levels lie 1.18 eV apart, and the derivative discontinuity raises the empty ones by 0.48 eV.", "Band gap in r²SCAN+rVV10 itself, by our DFT code in the ground state: 1.37 eV, direct, at Γ."]}, "run_times": {"this_calculation": ["GPAW, GLLB-SC ground state and band-edge search (7 atoms, 36 k-points): 99 s on 16 vCPUs (Intel Xeon)."]}}